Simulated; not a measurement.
{"step": "Al(CH3)2Br* → Al(CH3)Br* + CH3*", "face": "W(110)", "about": "Part of a network of reactions for the thermal atomic layer deposition of W on itself. The slab was cut from the crystal at rev-vdW-DF2's lattice (a = 3.172 Å), and is 6.7 Å thick, with its lowest 50% of atoms held. In rev-vdW-DF2's tests of this slab with Cl, CO and an adatom, a finer k-mesh than the energies' moved an energy of adsorption by up to 0.04 eV (2.1%), a wider cell (where the site was the same) by 0.010 eV (0.5%), and more held layers by 0.02 eV (0.8%), where the percentages are of those energies' mean size.", "method": "Plane-wave PAW DFT in our DFT code. rev-vdW-DF2 made the structures and vibrations, from starts that learned potentials proposed, and r²SCAN+rVV10, optB88-vdW and RPBE are single points on those structures. optB88-vdW is close kin to rev-vdW-DF2, so their agreement shows little, and RPBE has no dispersion, so it binds large fragments too weakly. A star marks what is adsorbed. Each fragment is alone in its cell on a clean face, where a film that grows is crowded and rough. Energies are electronic, with no zero-point energy unless they say so. The slab is W64, with its lowest 32 atoms held, in a cell of 1.14 nm² by 25 Å, with a dipole correction. Its k-mesh is 3×3 for structures and 3×3 for energies, which are extrapolated from a Gaussian smearing of 0.2 eV. Each energy had a search for lower electronic states. rev-vdW-DF2's also tested for a magnet, and the other methods have spin only where it found one. Wavenumbers are with the slab held still, so by the reduced mass the stretch of a bond to one of its atoms is too low, by up to about half where that atom is much the lighter. Reactants and products are each at their lowest found, and apart, from runs that aren't among those timed here. Free molecules and solids were relaxed in rev-vdW-DF2 too, in cells and meshes of their own, and each method has one cutoff for them and the slab. Atoms count as bonded within 1.22 times the sum of their covalent radii plus 0.1 Å, and hollows of different stacking aren't told apart.", "search": "The learned potential PET-MAD began 36 scans and 80 guesses with the bonds half made, and refined the lowest, which it also tried at 24 other places. Another learned potential climbed from 32 copies of the lowest tops. DFT tried 2 of the lowest paths, and a lower one may exist. Moves between sites and conformers are taken to be faster than the step. One calculator jumped between all these structures, which is the likely cause of any warning on its trajectory's energy.", "known_errors": ["Against 15 barriers of small molecules on Ru, Rh, Ir and NiAl, derived from measurements (three are those of functionals that match molecular beams, one of them RPBE), the mean absolute error was 0.41 eV (46% of the mean size) in rev-vdW-DF2, 0.50 (55%) in r²SCAN+rVV10, 0.35 (39%) in optB88-vdW and 0.16 (18%) in RPBE. On average rev-vdW-DF2 put the 7 from the gas 0.56 eV (77%) too low, the 5 splittings on the surface 0.29 eV (31%) too low and the 3 recombinations 0.28 eV (22%) too high. In rev-vdW-DF2, 29 differences between them of over 0.2 eV (0.87 on average) were 58% off, and 86% had the right sign. So rev-vdW-DF2 missed our pass mark (0.2 eV and 25%, with differences under 50% off and 85% right in sign). RPBE met it. Trends between faces are barely tested. No measured case had a halogen, a precursor or a large ligand, or was on Mo or a silicide.", "In all 26 whole reactions that were checked against tabulated enthalpies (of metal halides, carbonyls and RuO₄), all four methods put the way from the gaseous precursor to the film too far uphill, by a mean 1.6 to 1.9 eV a molecule (47% to 57% of the mean size). Their spread doesn't show this error, and how it's shared among the steps is unknown.", "A random 162 steps were searched again on PET-MAD alone, about three times as hard and from another seed. In rev-vdW-DF2 its top was over 0.1 eV lower (about 14% of a typical barrier) in 24, and that much higher in 11. Only 10 of the lower ones were converged saddles that lead to the products, and those were at most 0.5 eV lower.", "As a test of the program alone, VASP made r²SCAN+rVV10 single points on the same structures for 1099 steps of smaller fragments without spin. Its barriers differed from our DFT code's by a mean 0.004 eV (0.6% of their mean size), and by at most 0.03."], "outcome": "On the lowest proposed path DFT found no saddle, and its start relaxed straight to the products. The top is no stationary point: DFT relaxed it with its reacting coordinates held where PET-MAD's path was highest, and with springs on any other bond within the adsorbate that was about to part.", "top_above_the_free_molecule_eV": {"r²SCAN+rVV10": -2.97, "optB88-vdW": -2.38, "RPBE": -1.28, "signs": "agree"}, "rates": {"about": "By transition-state theory, at kT/h over the highest in free energy of the top and the two sides, with no tunnelling, diffusion or count of equivalent paths. Where two fragments meet, a constant is per site, and is to be multiplied by both coverages. The adsorbate's atoms vibrate harmonically on a rigid slab, with imaginary modes and those under 50 cm⁻¹ raised to that, which understates the entropy of what is loosely bound.", "°C": [200, 300, 400], "backward": {"rev-vdW-DF2_zero_point_change_to_the_top_eV": 0.01, "rev-vdW-DF2_prefactor_over_the_top_at_300_°C_per_s": "4.6e+12", "log10_rate_constant_per_s": {"rev-vdW-DF2": [7.2, 8.2, 8.8], "r²SCAN+rVV10": [6.2, 7.3, 8.1], "optB88-vdW": [7.6, 8.5, 9.1], "RPBE": [6.9, 7.9, 8.7], "range": [1.4, 1.2, 1.0], "range_without_RPBE": [1.4, 1.2, 1.0]}}}, "in_rev-vdW-DF2": {"apart": {"Al(CH3)Br*": "Al to 3 W; Br to 3 W", "CH3*": "C to 3 W"}, "along_the_path": {"top": {"eV_against_the_top_on_the_structures_mesh": 0.0, "parting_Al1–C7_Å": 3.17, "bonded": "Al to 3 W; Br to 3 W; C to 2 W; H to 1 W"}, "after": {"eV_against_the_top_on_the_structures_mesh": -0.08, "parting_Al1–C7_Å": 2.96, "bonded": "Al to 3 W; Br to 3 W; C to 2 W; H to 1 W"}}, "at_the_top": {"bonds_to_the_slab_Å": {"Al1–W(s)": [2.65, 2.71, 2.8], "Br2–W(s)": [2.72, 2.72, 2.84], "C7–W(s)": [2.34, 2.39], "H8–W(s)": [2.06]}, "own_bonds_Å": {"Al1–Br2": 2.89, "Al1–C3": 1.96, "C7–H8": 1.15}, "bader_charge_e": -0.43, "bader_charges_e": {"Al1": 1.31, "Br2": -0.55, "C3": -0.73, "C7": -0.49}, "work_function_eV": {"clean": 5.02, "with_it": 4.41}, "d_band_centre_of_the_bonded_atoms_when_clean_eV": 0.0, "largest_move_of_a_slab_atom_Å": 0.11, "wavenumbers_cm-1": "194i 54 69 86 104 113 133 138 159 191 236 309 398 534 626 638 649 696 1174 1223 1293 1397 1398 1415 2456 2836 2928 2941 3007 3009", "structure_Å": "Al1 0.00 0.00 2.16; Br2 -0.81 2.78 2.20; C3 -0.18 -0.05 4.12; H4 -0.13 -1.10 4.47; H5 -1.11 0.40 4.49; H6 0.66 0.50 4.58; C7 -2.89 -1.29 1.94; H8 -4.00 -1.00 2.09; H9 -2.46 -0.63 2.72; H10 -2.83 -2.32 2.34; W(s) -1.47 -0.88 0.06; W(s) 1.34 -0.84 0.03; W(s) 0.49 1.75 0.03; W(s) -2.34 1.79 0.01; W(s) -0.49 4.38 0.03; W(s) -4.17 -0.80 0.04"}}, "notes": ["Al(CH3)2Br* has no energy, as it relaxed to Al(CH3)2* + Br*.", "No barrier was sought between the gas and its adsorbed state."], "run_times": ["a search for a fragment's poses with the learned potential PET-MAD (74 atoms): 631 s on 16 vCPUs (Intel Xeon).", "a search for a step's saddles with the learned potential PET-MAD (74 atoms): 1,609 s on 16 vCPUs (AMD EPYC).", "rev-vdW-DF2 search for a saddle and its ends in our DFT code, with the learned potential PET-MAD choosing the steps (74 atoms): 1,456 s on 16 vCPUs (Intel Xeon).", "rev-vdW-DF2 relaxation of a slab in our DFT code (64 atoms): 78 s on 16 vCPUs (Intel Xeon).", "rev-vdW-DF2 single point on a slab in our DFT code, with a search for lower electronic states, 3 runs (64 to 74 atoms): 122 to 336 s each on 16 vCPUs (AMD EPYC, Intel Xeon).", "r²SCAN+rVV10 single point on a slab in our DFT code, with a search for lower electronic states, 2 runs (64 to 74 atoms): 151 to 160 s each on 16 vCPUs (AMD EPYC).", "optB88-vdW single point on a slab in our DFT code, with a search for lower electronic states, 2 runs (64 to 74 atoms): 45 to 85 s each on 16 vCPUs (AMD EPYC, Intel Xeon).", "RPBE single point on a slab in our DFT code, with a search for lower electronic states, 2 runs (64 to 74 atoms): 29 to 39 s each on 16 vCPUs (AMD EPYC).", "searches for saddles and their ends with a learned potential, and not DFT (74 atoms): 38 s on one shared H100.", "rev-vdW-DF2 force constants of an adsorbate by finite differences in our DFT code, 2 runs (74 atoms): 1,162 to 1,703 s each on 16 vCPUs (AMD EPYC)."]}